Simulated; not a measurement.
{"material": "amorphous Zr₀.₉Ga₀.₁O₁.₉₅ on GaP", "family": "amorphous insulators on silicon, germanium and other cubic channels", "design": {"channel": "GaP", "host": "Zr", "guest": "Ga", "share": 0.1, "nitrogen": 0}, "what": "one periodic stack of amorphous Zr₀.₉Ga₀.₁O₁.₉₅ and GaP(001), with two interfaces", "formula": "Ga52Zr36O90P40", "method": "A stack is periodic, with two abrupt interfaces on GaP(001), and has no native oxide, interlayer, hydrogen or fixed charge. Both of the channel's faces end in Ga. The insulator has just enough extra anions to take the electrons of the faces' cut bonds. The insulator was melted and quenched between the faces by the learned potential PET-MAD, with every mass set to 25 u, under restraints that keep the channel whole, its back bonds free of anions, the anions apart and the film unpolarised. Then r²SCAN relaxed it for up to about eight steps at one k-point, with the channel's inner planes held, and lined up the two sides by the potentials at their atoms. The insulator's edges are medians over 6 cells of the glass alone, which PET-MAD quenched and r²SCAN relaxed. They are from PBE0 with 1/ε∞ of exact exchange, in one snapshot of PET-MAD's zero-point and 300 K vibrations. The channel's edges are HSE06's at r²SCAN's lattice, with the valence edge raised as spin–orbit coupling raises r²SCAN's. The code is our DFT code, but for the channel's lattice and spin–orbit shift and the glass's ε∞, which are VASP's.", "check_against_measurements": {"summary": "This method failed its check, against internal photoemission from one group on 12 channels and photoemission from seven groups on silicon. Between channels, a change in the insulator's conduction edge over the channel's valence edge was 0.68 eV off (root mean square), where 0.5 was allowed and predicting no change gives 0.70. A change of insulator was 0.69 eV off for electrons, against 0.64, and 0.87 for holes, against 0.92. Without silica, both were about twice as far off as predicting no change. Against internal photoemission, the conduction edges of insulators other than silica lay 0.5 eV too low on silicon, on average, and 0.5 eV too high on germanium. Barriers for holes were 0.7 eV too high on average, and Al₂O₃'s and HfO₂'s on silicon 0.9 to 2.3 eV too high. Nine of the alloy channels weren't compared, SiGe among them. The channel's gap, which the barrier for electrons subtracts, is unchecked, as are the density, the permittivity and the bonds.", "properties": {}}, "caveats": ["The potential feels no long-range field, and it sets where the ions near the interface end up, and so the interface's dipole. Melting eight pairs again in r²SCAN moved their mean barriers by up to 0.7 eV, and the standard errors leave that out.", "A stack has a gap if r²SCAN gives it over 0.3 eV at its one k-point. The others are averaged in, and the mean is unsound if they are the majority.", "By our own rule, a cell is partly crystallised if its cations' strongest Bragg peak is over half a perfect crystal's. Glassy ones have 0.15 to 0.4 of it, and some lie between.", "The hybrid's gaps of these glasses can miss those of real films by about 2 eV either way. Silica's is 9.9 eV against a measured 8.9 (Afanas'ev and Stesmans, 2000)."], "this_stack": {"electron_barrier_ev": 0.982, "hole_barrier_ev": 2.426, "r2scan_gap_at_one_k_point_ev": 2.278}, "mean_of_all_stacks": {"electron_barrier_ev": 0.969, "hole_barrier_ev": 2.44, "percent_with_a_gap": 100.0}, "partly_crystallised": false, "strongest_bragg_peak_of_the_cations": 0.313, "mean_atom_of_the_channel_faces": {"bonds_to_insulator_anions": 2.062, "bonds_to_insulator_cations": 0.0, "bonds_along_the_face": 0.0, "share_with_under_four_bonds": 0.0}, "largest_force_left_ev_angstrom": 0.115, "quench_ps": 14.1, "structure_from_learned_potential": {"lattice_angstrom": [[10.9, 0.0, 0.0], [0.0, 10.9, 0.0], [0.0, 0.0, 30.321]], "sites_fractional": [["Ga", 0.027, 0.0159, 0.4498], ["Ga", 0.2331, 0.2415, 0.4425], ["Ga", 0.0133, 0.5083, 0.4478], ["Ga", 0.2534, 0.716, 0.4572], ["Ga", 0.515, 0.0118, 0.4548], ["Ga", 0.7284, 0.2378, 0.4487], ["Ga", 0.5151, 0.5102, 0.4495], ["Ga", 0.737, 0.7342, 0.4489], ["P", 0.1187, 0.3749, 0.4005], ["P", 0.3794, 0.1226, 0.4059], ["P", 0.1378, 0.8662, 0.4105], ["P", 0.3782, 0.6199, 0.4041], ["P", 0.6296, 0.3803, 0.4036], ["P", 0.879, 0.128, 0.4074], ["P", 0.6273, 0.8802, 0.4066], ["P", 0.8804, 0.6311, 0.4049], ["Ga", 0.9944, 0.2484, 0.3583], ["Ga", 0.2525, 0.9972, 0.3616], ["Ga", 0.0057, 0.7562, 0.3609], ["Ga", 0.2508, 0.5001, 0.3586], ["Ga", 0.501, 0.2515, 0.3602], ["Ga", 0.7533, 0.0026, 0.3608], ["Ga", 0.5017, 0.7534, 0.3606], ["Ga", 0.7552, 0.5045, 0.3594], ["P", 0.125, 0.125, 0.3145], ["P", 0.375, 0.375, 0.3145], ["P", 0.125, 0.625, 0.3145], ["P", 0.375, 0.875, 0.3145], ["P", 0.625, 0.125, 0.3145], ["P", 0.875, 0.375, 0.3145], ["P", 0.625, 0.625, 0.3145], ["P", 0.875, 0.875, 0.3145], ["Ga", 0.0, 0.0, 0.2696], ["Ga", 0.25, 0.25, 0.2696], ["Ga", 0.0, 0.5, 0.2696], ["Ga", 0.25, 0.75, 0.2696], ["Ga", 0.5, 0.0, 0.2696], ["Ga", 0.75, 0.25, 0.2696], ["Ga", 0.5, 0.5, 0.2696], ["Ga", 0.75, 0.75, 0.2696], ["P", 0.125, 0.375, 0.2247], ["P", 0.375, 0.125, 0.2247], ["P", 0.125, 0.875, 0.2247], ["P", 0.375, 0.625, 0.2247], ["P", 0.625, 0.375, 0.2247], ["P", 0.875, 0.125, 0.2247], ["P", 0.625, 0.875, 0.2247], ["P", 0.875, 0.625, 0.2247], ["Ga", 0.0, 0.25, 0.1797], ["Ga", 0.25, 0.0, 0.1797], ["Ga", 0.0, 0.75, 0.1797], ["Ga", 0.25, 0.5, 0.1797], ["Ga", 0.5, 0.25, 0.1797], ["Ga", 0.75, 0.0, 0.1797], ["Ga", 0.5, 0.75, 0.1797], ["Ga", 0.75, 0.5, 0.1797], ["P", 0.125, 0.125, 0.1348], ["P", 0.375, 0.375, 0.1348], ["P", 0.125, 0.625, 0.1348], ["P", 0.375, 0.875, 0.1348], ["P", 0.625, 0.125, 0.1348], ["P", 0.875, 0.375, 0.1348], ["P", 0.625, 0.625, 0.1348], ["P", 0.875, 0.875, 0.1348], ["Ga", 0.0069, 0.9959, 0.0893], ["Ga", 0.25, 0.2516, 0.0872], ["Ga", 0.0005, 0.4955, 0.0886], ["Ga", 0.2578, 0.7445, 0.0906], ["Ga", 0.5026, 0.9994, 0.0888], ["Ga", 0.7635, 0.2364, 0.0895], ["Ga", 0.5049, 0.4974, 0.0892], ["Ga", 0.7579, 0.7381, 0.0888], ["P", 0.1173, 0.372, 0.0411], ["P", 0.3788, 0.125, 0.0426], ["P", 0.1361, 0.8683, 0.0467], ["P", 0.3823, 0.6243, 0.0411], ["P", 0.6423, 0.3712, 0.05], ["P", 0.8907, 0.1136, 0.0395], ["P", 0.6381, 0.8689, 0.0454], ["P", 0.8774, 0.611, 0.0393], ["Ga", 0.0012, 0.2437, 0.9849], ["Ga", 0.267, 0.9789, 0.9992], ["Ga", 0.017, 0.7411, 0.0018], ["Ga", 0.2225, 0.5231, 0.0019], ["Ga", 0.5212, 0.2565, 0.0047], ["Ga", 0.7903, 0.9553, 0.9985], ["Ga", 0.5027, 0.7665, 0.9989], ["Ga", 0.7656, 0.4583, 0.9943], ["O", 0.7143, 0.3369, 0.6605], ["O", 0.6272, 0.8834, 0.6669], ["Ga", 0.1261, 0.5882, 0.7807], ["Zr", 0.8945, 0.2282, 0.6794], ["Zr", 0.8907, 0.9622, 0.738], ["O", 0.7314, 0.3049, 0.506], ["Zr", 0.2336, 0.7606, 0.5834], ["O", 0.922, 0.6698, 0.5697], ["O", 0.7869, 0.6963, 0.8844], ["O", 0.9846, 0.6813, 0.8037], ["O", 0.8574, 0.3317, 0.9668], ["O", 0.2193, 0.2915, 0.5895], ["Ga", 0.6329, 0.9923, 0.7122], ["Zr", 0.1073, 0.0833, 0.9039], ["O", 0.4161, 0.1579, 0.5361], ["O", 0.7097, 0.9449, 0.7626], ["O", 0.0044, 0.5549, 0.6455], ["O", 0.7497, 0.6563, 0.6406], ["Zr", 0.1995, 0.1787, 0.5381], ["O", 0.0338, 0.4981, 0.8917], ["Zr", 0.1842, 0.6024, 0.9015], ["O", 0.1427, 0.2368, 0.9491], ["O", 0.2947, 0.924, 0.7636], ["O", 0.215, 0.6745, 0.8308], ["Zr", 0.5217, 0.0219, 0.9398], ["O", 0.9086, 0.8445, 0.9714], ["Zr", 0.1645, 0.0727, 0.7541], ["O", 0.4618, 0.4326, 0.5018], ["O", 0.8621, 0.1601, 0.617], ["O", 0.2617, 0.0448, 0.5871], ["Zr", 0.8642, 0.8618, 0.9044], ["O", 0.8704, 0.3337, 0.7326], ["Zr", 0.3042, 0.3034, 0.9185], ["Zr", 0.0917, 0.8311, 0.8324], ["O", 0.0166, 0.1848, 0.5428], ["O", 0.4176, 0.9067, 0.9788], ["O", 0.4627, 0.609, 0.7638], ["O", 0.1694, 0.6917, 0.7347], ["Zr", 0.8478, 0.2341, 0.5559], ["O", 0.7544, 0.7823, 0.5081], ["O", 0.7187, 0.9543, 0.9417], ["Zr", 0.4611, 0.0044, 0.5719], ["O", 0.4691, 0.3841, 0.8111], ["O", 0.263, 0.4425, 0.8631], ["O", 0.8796, 0.8922, 0.6026], ["O", 0.806, 0.4276, 0.8367], ["Zr", 0.6981, 0.0641, 0.8233], ["Zr", 0.9239, 0.8402, 0.5407], ["O", 0.5907, 0.1552, 0.4709], ["O", 0.1765, 0.9825, 0.9488], ["O", 0.1313, 0.6483, 0.9706], ["O", 0.9319, 0.1256, 0.9336], ["O", 0.9998, 0.1018, 0.7146], ["O", 0.1099, 0.8217, 0.5417], ["O", 0.4052, 0.8283, 0.5933], ["O", 0.301, 0.2016, 0.7718], ["O", 0.4881, 0.9229, 0.5077], ["Zr", 0.2437, 0.8176, 0.7009], ["O", 0.7793, 0.0648, 0.6865], ["O", 0.3555, 0.2327, 0.6586], ["O", 0.2589, 0.4868, 0.6749], ["O", 0.7031, 0.1983, 0.8792], ["Zr", 0.3968, 0.5724, 0.8239], ["O", 0.1523, 0.5819, 0.4748], ["O", 0.1473, 0.7861, 0.6411], ["O", 0.7073, 0.1081, 0.5581], ["O", 0.5503, 0.0907, 0.6229], ["Zr", 0.5949, 0.753, 0.8788], ["Zr", 0.9158, 0.5767, 0.8543], ["O", 0.2702, 0.481, 0.9449], ["O", 0.8323, 0.4146, 0.5808], ["O", 0.4889, 0.3623, 0.7154], ["Zr", 0.7349, 0.0105, 0.6162], ["O", 0.916, 0.8255, 0.6968], ["O", 0.2451, 0.3255, 0.497], ["O", 0.6636, 0.256, 0.7967], ["O", 0.3763, 0.6365, 0.8938], ["O", 0.4835, 0.362, 0.896], ["O", 0.0965, 0.4706, 0.5566], ["O", 0.727, 0.9061, 0.8575], ["O", 0.499, 0.9269, 0.8848], ["O", 0.0697, 0.2092, 0.7912], ["O", 0.2716, 0.5789, 0.5878], ["O", 0.5773, 0.5616, 0.8613], ["O", 0.6654, 0.483, 0.9472], ["Zr", 0.5726, 0.7518, 0.5291], ["O", 0.214, 0.2071, 0.8674], ["Zr", 0.211, 0.1537, 0.6415], ["O", 0.1559, 0.1111, 0.4723], ["O", 0.9089, 0.4703, 0.491], ["Zr", 0.3941, 0.9278, 0.8232], ["Zr", 0.4087, 0.5362, 0.7087], ["O", 0.8546, 0.1104, 0.7951], ["Zr", 0.551, 0.7373, 0.636], ["O", 0.2124, 0.0163, 0.6899], ["Ga", 0.9372, 0.5161, 0.547], ["Zr", 0.624, 0.3702, 0.8513], ["Zr", 0.9249, 0.7182, 0.6418], ["Zr", 0.202, 0.3315, 0.8123], ["O", 0.0682, 0.2795, 0.656], ["O", 0.5651, 0.3458, 0.5917], ["O", 0.5406, 0.5527, 0.6589], ["O", 0.5591, 0.711, 0.9442], ["Zr", 0.4904, 0.5159, 0.9345], ["O", 0.5443, 0.1319, 0.7133], ["O", 0.2294, 0.9464, 0.853], ["O", 0.3984, 0.7364, 0.6805], ["O", 0.9874, 0.9616, 0.8689], ["O", 0.931, 0.9597, 0.4931], ["O", 0.633, 0.1638, 0.9691], ["Zr", 0.4888, 0.2417, 0.7673], ["Ga", 0.7764, 0.2008, 0.9353], ["Zr", 0.6868, 0.4836, 0.6199], ["O", 0.0468, 0.9344, 0.776], ["O", 0.337, 0.6879, 0.5117], ["Zr", 0.5512, 0.2832, 0.5281], ["O", 0.6008, 0.6437, 0.4718], ["O", 0.6223, 0.8771, 0.5812], ["Zr", 0.146, 0.4501, 0.6278], ["O", 0.5836, 0.6295, 0.5771], ["O", 0.3952, 0.1416, 0.93], ["O", 0.0295, 0.7382, 0.8879], ["O", 0.5104, 0.0681, 0.8057], ["O", 0.2655, 0.4802, 0.775], ["Zr", 0.5373, 0.2538, 0.6589], ["O", 0.4288, 0.37, 0.9766], ["Zr", 0.8961, 0.2979, 0.793], ["O", 0.0375, 0.4422, 0.8023], ["O", 0.477, 0.7659, 0.8254], ["Zr", 0.2596, 0.5029, 0.5251]]}, "structure_after_r2scan": {"lattice_angstrom": [[10.9, 0.0, 0.0], [0.0, 10.9, 0.0], [0.0, 0.0, 30.321]], "sites_fractional": [["Ga", 0.0204, 0.0169, 0.4514], ["Ga", 0.2271, 0.2437, 0.4438], ["Ga", 0.0074, 0.5123, 0.449], ["Ga", 0.2512, 0.7167, 0.4573], ["Ga", 0.5069, 0.0122, 0.4554], ["Ga", 0.7222, 0.237, 0.4495], ["Ga", 0.5086, 0.5072, 0.4505], ["Ga", 0.7281, 0.734, 0.4502], ["P", 0.1135, 0.3772, 0.4016], ["P", 0.3739, 0.1249, 0.4066], ["P", 0.134, 0.8674, 0.4116], ["P", 0.3744, 0.6187, 0.4042], ["P", 0.626, 0.3799, 0.404], ["P", 0.8746, 0.1281, 0.408], ["P", 0.6217, 0.8802, 0.4071], ["P", 0.8753, 0.6339, 0.4057], ["Ga", 0.993, 0.2473, 0.3587], ["Ga", 0.2501, 0.9966, 0.3618], ["Ga", 0.0041, 0.7556, 0.3611], ["Ga", 0.2483, 0.4984, 0.3588], ["Ga", 0.4993, 0.2502, 0.3603], ["Ga", 0.751, 0.0007, 0.3611], ["Ga", 0.4996, 0.7513, 0.3606], ["Ga", 0.7536, 0.5034, 0.3598], ["P", 0.125, 0.125, 0.3145], ["P", 0.375, 0.375, 0.3145], ["P", 0.125, 0.625, 0.3145], ["P", 0.375, 0.875, 0.3145], ["P", 0.625, 0.125, 0.3145], ["P", 0.875, 0.375, 0.3145], ["P", 0.625, 0.625, 0.3145], ["P", 0.875, 0.875, 0.3145], ["Ga", 0.0, 0.0, 0.2696], ["Ga", 0.25, 0.25, 0.2696], ["Ga", 0.0, 0.5, 0.2696], ["Ga", 0.25, 0.75, 0.2696], ["Ga", 0.5, 0.0, 0.2696], ["Ga", 0.75, 0.25, 0.2696], ["Ga", 0.5, 0.5, 0.2696], ["Ga", 0.75, 0.75, 0.2696], ["P", 0.125, 0.375, 0.2247], ["P", 0.375, 0.125, 0.2247], ["P", 0.125, 0.875, 0.2247], ["P", 0.375, 0.625, 0.2247], ["P", 0.625, 0.375, 0.2247], ["P", 0.875, 0.125, 0.2247], ["P", 0.625, 0.875, 0.2247], ["P", 0.875, 0.625, 0.2247], ["Ga", 0.0, 0.25, 0.1797], ["Ga", 0.25, 0.0, 0.1797], ["Ga", 0.0, 0.75, 0.1797], ["Ga", 0.25, 0.5, 0.1797], ["Ga", 0.5, 0.25, 0.1797], ["Ga", 0.75, 0.0, 0.1797], ["Ga", 0.5, 0.75, 0.1797], ["Ga", 0.75, 0.5, 0.1797], ["P", 0.125, 0.125, 0.1348], ["P", 0.375, 0.375, 0.1348], ["P", 0.125, 0.625, 0.1348], ["P", 0.375, 0.875, 0.1348], ["P", 0.625, 0.125, 0.1348], ["P", 0.875, 0.375, 0.1348], ["P", 0.625, 0.625, 0.1348], ["P", 0.875, 0.875, 0.1348], ["Ga", 0.0034, 0.999, 0.0892], ["Ga", 0.2466, 0.2544, 0.0873], ["Ga", 0.9978, 0.4978, 0.0885], ["Ga", 0.2542, 0.7476, 0.0903], ["Ga", 0.4996, 0.0018, 0.0887], ["Ga", 0.7602, 0.2392, 0.0893], ["Ga", 0.5013, 0.5002, 0.0893], ["Ga", 0.7548, 0.741, 0.0888], ["P", 0.1119, 0.373, 0.0408], ["P", 0.3742, 0.1282, 0.0428], ["P", 0.1314, 0.872, 0.0465], ["P", 0.3773, 0.627, 0.0409], ["P", 0.6363, 0.3731, 0.0502], ["P", 0.8849, 0.1165, 0.0393], ["P", 0.6323, 0.8705, 0.0455], ["P", 0.8726, 0.614, 0.0396], ["Ga", 0.9904, 0.2467, 0.984], ["Ga", 0.2605, 0.985, 0.9988], ["Ga", 0.0096, 0.7466, 0.0016], ["Ga", 0.2156, 0.5268, 0.0021], ["Ga", 0.5127, 0.2615, 0.004], ["Ga", 0.7814, 0.9591, 0.9986], ["Ga", 0.4952, 0.7708, 0.9984], ["Ga", 0.7573, 0.464, 0.995], ["O", 0.6971, 0.3399, 0.6608], ["O", 0.6104, 0.8878, 0.6672], ["Ga", 0.1076, 0.5937, 0.7808], ["Zr", 0.8755, 0.234, 0.6791], ["Zr", 0.8718, 0.9673, 0.7383], ["O", 0.7238, 0.3068, 0.5063], ["Zr", 0.2153, 0.7634, 0.586], ["O", 0.9063, 0.6715, 0.5718], ["O", 0.7719, 0.6992, 0.8845], ["O", 0.9682, 0.6874, 0.8044], ["O", 0.8459, 0.3367, 0.9671], ["O", 0.2055, 0.2937, 0.591], ["Ga", 0.6145, 0.9977, 0.712], ["Zr", 0.0971, 0.0851, 0.9038], ["O", 0.4031, 0.1597, 0.5361], ["O", 0.6907, 0.9516, 0.7629], ["O", 0.9889, 0.5596, 0.6467], ["O", 0.7326, 0.6584, 0.6418], ["Zr", 0.1877, 0.1822, 0.5387], ["O", 0.018, 0.5021, 0.8925], ["Zr", 0.1696, 0.6069, 0.902], ["O", 0.1336, 0.2383, 0.9493], ["O", 0.2749, 0.929, 0.7648], ["O", 0.1988, 0.6794, 0.8309], ["Zr", 0.5124, 0.0276, 0.9393], ["O", 0.8988, 0.8488, 0.9716], ["Zr", 0.1447, 0.0789, 0.7549], ["O", 0.4544, 0.429, 0.5023], ["O", 0.8483, 0.1589, 0.6171], ["O", 0.2461, 0.0474, 0.5876], ["Zr", 0.85, 0.8635, 0.9047], ["O", 0.8553, 0.3398, 0.7327], ["Zr", 0.2914, 0.3077, 0.9186], ["Zr", 0.0747, 0.8358, 0.8326], ["O", 0.0049, 0.19, 0.5439], ["O", 0.4114, 0.9127, 0.9791], ["O", 0.4442, 0.613, 0.764], ["O", 0.1525, 0.6972, 0.7354], ["Zr", 0.8362, 0.2379, 0.5568], ["O", 0.7405, 0.7849, 0.509], ["O", 0.7068, 0.9566, 0.9422], ["Zr", 0.4454, 0.0055, 0.5721], ["O", 0.4514, 0.3888, 0.8107], ["O", 0.2478, 0.4474, 0.8633], ["O", 0.8609, 0.8949, 0.6028], ["O", 0.789, 0.4314, 0.8372], ["Zr", 0.6793, 0.0677, 0.8234], ["Zr", 0.907, 0.8409, 0.5411], ["O", 0.5857, 0.1534, 0.4722], ["O", 0.1652, 0.9861, 0.9495], ["O", 0.1234, 0.6526, 0.9708], ["O", 0.9214, 0.1332, 0.9335], ["O", 0.9805, 0.1085, 0.7157], ["O", 0.0948, 0.8168, 0.5424], ["O", 0.388, 0.8309, 0.5938], ["O", 0.2813, 0.2078, 0.7722], ["O", 0.4732, 0.9241, 0.5079], ["Zr", 0.2266, 0.8241, 0.702], ["O", 0.7609, 0.0694, 0.6867], ["O", 0.3356, 0.231, 0.6608], ["O", 0.2422, 0.4899, 0.6748], ["O", 0.6889, 0.203, 0.879], ["Zr", 0.3795, 0.5772, 0.8239], ["O", 0.1481, 0.5853, 0.4758], ["O", 0.1288, 0.7922, 0.6427], ["O", 0.685, 0.1192, 0.5601], ["O", 0.5311, 0.0922, 0.6238], ["Zr", 0.5808, 0.7578, 0.878], ["Zr", 0.9006, 0.5792, 0.8545], ["O", 0.2572, 0.4838, 0.9447], ["O", 0.819, 0.4173, 0.5819], ["O", 0.4699, 0.3668, 0.715], ["Zr", 0.7171, 0.0133, 0.6167], ["O", 0.897, 0.8305, 0.6976], ["O", 0.2329, 0.3303, 0.4984], ["O", 0.6449, 0.2589, 0.7965], ["O", 0.36, 0.6413, 0.8944], ["O", 0.4708, 0.3666, 0.8958], ["O", 0.0845, 0.4745, 0.5577], ["O", 0.7133, 0.9101, 0.8576], ["O", 0.4866, 0.9345, 0.8838], ["O", 0.0506, 0.2148, 0.7928], ["O", 0.2581, 0.5835, 0.5885], ["O", 0.5613, 0.5665, 0.8612], ["O", 0.6509, 0.4938, 0.9503], ["Zr", 0.5517, 0.7506, 0.5282], ["O", 0.2011, 0.212, 0.8675], ["Zr", 0.1912, 0.1549, 0.6417], ["O", 0.1489, 0.1135, 0.4736], ["O", 0.8993, 0.4782, 0.4916], ["Zr", 0.3768, 0.9327, 0.8238], ["Zr", 0.3912, 0.5412, 0.7083], ["O", 0.8359, 0.1151, 0.7958], ["Zr", 0.5343, 0.7417, 0.6362], ["O", 0.1924, 0.0209, 0.6911], ["Ga", 0.9251, 0.5195, 0.548], ["Zr", 0.6068, 0.375, 0.8503], ["Zr", 0.9067, 0.7215, 0.6428], ["Zr", 0.1837, 0.3373, 0.8129], ["O", 0.0494, 0.284, 0.6563], ["O", 0.5473, 0.3494, 0.5928], ["O", 0.524, 0.5577, 0.6592], ["O", 0.545, 0.717, 0.9429], ["Zr", 0.4778, 0.5208, 0.9343], ["O", 0.5263, 0.1371, 0.7136], ["O", 0.2121, 0.952, 0.8539], ["O", 0.3803, 0.7412, 0.6809], ["O", 0.9729, 0.9652, 0.8699], ["O", 0.9229, 0.9646, 0.4952], ["O", 0.6232, 0.1692, 0.9682], ["Zr", 0.469, 0.2461, 0.767], ["Ga", 0.7659, 0.2072, 0.9345], ["Zr", 0.6697, 0.4868, 0.6203], ["O", 0.0277, 0.9403, 0.7767], ["O", 0.3393, 0.6873, 0.5113], ["Zr", 0.5433, 0.2794, 0.5291], ["O", 0.5923, 0.6426, 0.4727], ["O", 0.6044, 0.8807, 0.5811], ["Zr", 0.1284, 0.452, 0.6281], ["O", 0.5674, 0.6334, 0.5776], ["O", 0.3842, 0.1473, 0.9317], ["O", 0.0143, 0.7418, 0.8883], ["O", 0.4912, 0.0734, 0.8057], ["O", 0.2457, 0.4854, 0.7754], ["Zr", 0.5159, 0.2574, 0.6584], ["O", 0.4191, 0.3763, 0.9768], ["Zr", 0.877, 0.3023, 0.7929], ["O", 0.0185, 0.4487, 0.8035], ["O", 0.4584, 0.7705, 0.8257], ["Zr", 0.2517, 0.5061, 0.5259]]}, "definitions": "The barrier for holes is the channel's valence edge less the insulator's, and that for electrons is the insulator's conduction edge less the channel's. By our own rule, the glass's valence edge passes over one filled level for every 20 anions, which in oxides usually puts it 0.2 to 0.7 eV under the highest, and with nitrogen can put it further. Its conduction edge passes over up to as many empty levels that are spread over fewer than ten atoms.", "run_times": ["r²SCAN and HSE06 on the channel's crystal in our DFT code (8 atoms): 15 s on 16 vCPUs (AMD EPYC).", "melt, quench and vibrations of the glass with PET-MAD, 6 runs (103 atoms): 2,707 to 3,228 s each on 4 vCPUs (AMD EPYC).", "r²SCAN relaxation of the glass in our DFT code, 6 runs (103 atoms): 132 to 308 s each on 16 vCPUs (AMD EPYC).", "levels of the glass in our DFT code, once with HSE06 and twice with dielectric-dependent PBE0, 6 runs (103 atoms): 269 to 403 s each on 16 vCPUs (AMD EPYC, Intel Xeon).", "melt and quench of the insulator on the channel with PET-MAD, 10 runs (218 atoms): 753 to 1,411 s each on 16 vCPUs (AMD EPYC, Intel Xeon).", "r²SCAN relaxation of the stack in our DFT code, 10 runs (218 atoms): 116 to 218 s each on 16 vCPUs (AMD EPYC)."]}